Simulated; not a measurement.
{"fragment": "Cl", "formula": "Cl", "covered_by": "Br*, 8 in the cell, or 6.4 a nm²", "face": "tetragonal WSi₂(112)", "about": "Part of a network of reactions for the thermal atomic layer deposition of WSi2 on itself. The slab was cut from the crystal at rev-vdW-DF2's lattice (a = 3.226, c = 7.858 Å), and is 8.4 Å thick, with its lowest 57% of atoms held and Si outermost. In rev-vdW-DF2 it had the lowest surface energy of 19 endings of 9 low-index faces that aren't polar, each in its smallest cell, at chemical potentials midway between those of the film's equilibria with its two neighbouring solids. In rev-vdW-DF2's tests of this slab with Cl, CO and an adatom, a finer k-mesh than the energies' moved an energy of adsorption by up to 0.005 eV (0.3%), a wider cell (where the site was the same) by 0.04 eV (2.4%), and more held layers by 0.09 eV (5.5%), where the percentages are of those energies' mean size. Its outer atoms shift off their symmetric places, in patterns that lie within 0.02 eV a cell of one another. The film is taken to be this form of the crystal, though it may grow in another, or be amorphous.", "method": "Plane-wave PAW DFT in our DFT code. rev-vdW-DF2 made the structures and vibrations, from starts that learned potentials proposed, and r²SCAN+rVV10, optB88-vdW and RPBE are single points on those structures. optB88-vdW is close kin to rev-vdW-DF2, so their agreement shows little. RPBE has no dispersion, so it binds large fragments too weakly, to the slab and to each other. A star marks what is adsorbed. Energies are electronic, with no zero-point energy unless they say so. PET-MAD ran with D3 dispersion. The slab is W24Si60, with its lowest 48 atoms held, in a cell of 1.24 nm² by 25 Å, with a dipole correction. Its k-mesh is 2×2 shifted for structures and 3×3 for energies, which are extrapolated from a Gaussian smearing of 0.2 eV. Each energy had a search for lower electronic states. rev-vdW-DF2's also tested for a magnet, and the other methods have spin only where it found one. In a bond or a structure the slab's atoms are marked (s) and the layer's (l), and z is from the slab's highest atom under the layer alone. Atoms count as bonded within 1.22 times the sum of their covalent radii plus 0.1 Å, and hollows of different stacking aren't told apart. Wavenumbers are with the slab held still, so by the reduced mass the stretch of a bond to one of its atoms is too low, by up to about half where that atom is much the lighter. The layer is held still too, so the stretch of a heavy atom's bond to one of its light atoms can be several times too low. The layer's copies are spectators, and whatever the equation names is added to them. Every structure has that same count, which stay whole on the slab but are arranged anew, and its energy is taken against the layer alone, as its own search arranged it, which needn't be the lowest way. What is added can squeeze the spectators into the rest of a small cell, which can cost more than on a wide face at this coverage. Only a metal atom that is added, bare or in a complex, may bond to spectators, and not if one of its ligands is their like. Any other bond to one counts as another species, and so as another step. Whether such a layer would form, or last at a process's temperature, isn't tested here.", "the_layer_alone_in_rev-vdW-DF2": {"copies_by_their_bonds": {"Br to 1 Si": 6, "Br to 1 Si and 1 W": 2}, "it_rebuilds_the_face": "It moves atoms of the slab by up to about 0.9 Å."}, "known_errors": ["Against 9 binding energies of H, O and small molecules on Ru, Rh and Ir, derived from measurements, the mean absolute error was 0.33 eV (29% of the mean size) in rev-vdW-DF2, 0.49 (43%) in r²SCAN+rVV10, 0.33 (29%) in optB88-vdW and 0.29 (25%) in RPBE. In rev-vdW-DF2, all of them were too strong. RPBE's error is mostly that of NH₃ and two alkanes, which it binds too weakly or not at all. In rev-vdW-DF2, 7 differences between them of over 0.2 eV (0.61 on average) were 25% off, and 100% had the right sign. So rev-vdW-DF2 missed our pass mark (0.2 eV and 25%, with differences under 50% off and 85% right in sign). Trends between faces are barely tested. No measured case had a halogen, a precursor or a large ligand, or was on Mo or a compound.", "That check is of clean faces. Among spectators only two values were checked, water's binding among O on Ru and CO's barrier to burning among O on Rh (with 0.44 of a layer, against the measured 0.5), and the mean absolute error was 0.18 eV (20% of the mean size) in rev-vdW-DF2, 0.33 (37%) in r²SCAN+rVV10, 0.18 (21%) in optB88-vdW and 0.27 (30%) in RPBE. These are too few for a pass.", "A lower arrangement may exist. A fragment that is no step's reactant has seldom had such a start.", "Of 161 random states and tops on covered faces, a search twice as long from another seed found one lower by over 0.1 eV for 29 (18%), by 1.12 eV at most, and only a higher one for 25. It found one for 1 of the 2 that had none.", "In 14 random cases with no spin in the narrower cells, VASP's r²SCAN+rVV10 gave the saddles' heights over their two ends within 0.008 eV of this program's on average (1.0% of their mean size), and 0.04 eV at worst."], "search": "The learned potential PET-MAD relaxed 124 starts, and then 64 changes to the lowest. Some were set aside, as it bonded to a spectator (6 starts). Another learned potential relaxed the lowest again. DFT relaxed 2 of the proposed structures.", "reaction": "Cl(g) → Cl*", "its_energy_eV": {"covered": {"rev-vdW-DF2": -3.21, "r²SCAN+rVV10": -3.3, "optB88-vdW": -3.26, "RPBE": -2.43, "range": "0.87 eV, 29% of their mean size (0.09 eV without RPBE)", "signs": "agree"}, "clean": {"rev-vdW-DF2": -3.82, "r²SCAN+rVV10": -3.93, "optB88-vdW": -3.8, "RPBE": -3.49}}, "rise_from_the_clean_face_eV": {"rev-vdW-DF2": 0.6, "r²SCAN+rVV10": 0.63, "optB88-vdW": 0.54, "RPBE": 1.06, "range": "0.52 eV, 73% of their mean size (0.09 eV without RPBE)", "signs": "agree"}, "in_rev-vdW-DF2": {"bonded": "Cl to 1 Si", "bonded_on_the_clean_face": "Cl to 1 Si", "bonds_to_the_slab_Å": {"Cl1–Si(s)": [2.06]}, "bader_charge_e": -0.71, "work_function_eV": {"the_layer_alone": 5.37, "with_it": 5.29}, "to_the_nearest_spectators_Å": ["Cl1–Br(l) 3.37", "Cl1–Br(l) 3.62", "Cl1–Br(l) 3.64"], "structure_Å": "Cl1 0.00 0.00 2.56; Si(s) -0.11 0.81 0.66; Br(l) 1.03 2.84 1.07; Br(l) -2.80 2.28 2.25; Br(l) -3.33 -1.44 2.23"}, "notes_on_the_results": {"doubts": ["Cl*, with the layer, moves an atom of the slab by about 1.51 Å, so it doesn't simply lie on the face as that was cut."]}, "run_times": ["a search for a fragment's layers with the learned potential PET-MAD (100 atoms): 1,198 s on 16 vCPUs (AMD EPYC).", "anneals by molecular dynamics, and relaxations with a learned potential, and not DFT (92 atoms): 98 s on one shared H100.", "relaxations with a learned potential, and not DFT, 2 runs (92 to 93 atoms): 1 to 2 s each on one shared H100.", "rev-vdW-DF2 relaxation of a slab in our DFT code, 7 runs (92 to 93 atoms): 51 to 140 s each on 16 vCPUs (AMD EPYC, Intel Xeon).", "rev-vdW-DF2 single point on a slab in our DFT code, with a search for lower electronic states, 3 runs (92 to 93 atoms): 27 to 262 s each on 16 vCPUs (AMD EPYC, Intel Xeon).", "a search for a fragment's poses with the learned potential PET-MAD (85 atoms): 104 s on 16 vCPUs (AMD EPYC).", "a search for a fragment's poses among spectators with the learned potential PET-MAD (93 atoms): 373 s on 16 vCPUs (AMD EPYC).", "r²SCAN+rVV10 single point on a slab in our DFT code, with a search for lower electronic states, 2 runs (92 to 93 atoms): 87 to 150 s each on 16 vCPUs (AMD EPYC).", "optB88-vdW single point on a slab in our DFT code, with a search for lower electronic states, 2 runs (92 to 93 atoms): 43 to 45 s each on 16 vCPUs (AMD EPYC).", "RPBE single point on a slab in our DFT code, with a search for lower electronic states, 2 runs (92 to 93 atoms): 29 to 48 s each on 16 vCPUs (AMD EPYC).", "rev-vdW-DF2 force constants of an adsorbate by finite differences in our DFT code (93 atoms): 111 s on 16 vCPUs (Intel Xeon)."]}